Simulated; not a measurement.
{"formula": "GdNi5", "space_group": "P6/mmm", "property": "optical response and colour of a metal", "method": {"name": "r²SCAN", "program": "dft", "known_error": "In our tests on 21 metals, its reflectance near 633 nm missed the measured one by 4 percentage points in the median, but by 19 to 28 in copper, TiN and AuAl₂, and in an earlier test by 38 in VN."}, "notes": ["The spectrum is that of independent particles, without local fields or spin–orbit coupling. The free electrons' damping isn't calculated, but taken as 0.1 eV. The transitions between bands are smeared by 0.1 eV, and their lifetimes, which would smooth peaks and dips, are left out.", "A reflectance is a flat surface's at normal incidence, and the colour is that of its mirror reflection in daylight. They and ε are means over polarisations. The film is free-standing and has that mean ε, and the sunlight is AM1.5G. The sphere is far smaller than the wavelength, and a value for a range is a mean over photon energy.", "These are the figures of the magnetic order that is given, and can change much with that order. The plasma energy and colour can be far off if the moments are false. r²SCAN misplaces the f levels of Gd, so the transitions from or to them are unreliable.", "The lowest plasmon is taken as the first energy at which ε₁ rises through zero with an ε₂ under 2, or under 5 if that zero is sharp. The strongest peak of energy loss can lie far higher. Over 8 eV ε₁ often grazes zero, so the plasmon can be many eV wide, and another zero could have counted. Its energy hasn't been tested against measurement.", "The remaining notes are on the crystal's structure and ground state.", "r²SCAN can give a metal moments that are too large, or that the real one lacks, and can choose the wrong order."], "structure": {"cell": {"a": 4.859, "c": 3.917}, "sites": [["Gd", "1a", 0, 0, 0], ["Ni", "2c", "1/3", "2/3", 0], ["Ni", "3g", 0.5, 0, 0.5]], "relaxed_in": "r²SCAN", "starting_structure": "a measured one from the Crystallography Open Database"}, "values": {"unscreened_plasma_energy_of_free_electrons_eV": 4.37, "least_unscreened_plasma_energy_over_polarisations_eV": 4.15, "polarisation_of_plasmon_and_onset": "along c", "lowest_plasmon_eV": 8.12, "interband_onset_eV": null, "reflectance_percent": {"450 nm": 58, "550 nm": 62, "633 nm": 62, "650 nm": 62}, "permittivity_at_633_nm": {"ε1": -6.2, "ε2": 25}, "interband_ε2": {"0.5 eV": 74, "0.75 eV": 47, "1 eV": 43, "1.25 eV": 34, "1.5 eV": 27, "2 eV": 24, "3 eV": 12, "5 eV": 7.2}, "plasmonic_quality_−ε1/ε2_at_633_nm": 0.25, "colour_CIELAB": {"L*": 83, "a*": 0, "b*": 3, "C*": 3}, "sunlight_absorbed_by_an_opaque_piece_percent": 36, "daylight_through_a_10_nm_film_percent": 21, "width_of_hyperbolic_range_eV": 0.0, "absorption_of_a_small_sphere_in_water_um2_per_um3": {"400 to 700 nm": 16, "700 to 1350 nm": 4.3}, "mean_interband_ε2_from_800_to_2500_nm": 42}, "ground_state": {"method": "r²SCAN", "program": "dft", "energy_above_hull_meV_per_atom": 0, "magnetic_order": "ferrimagnetic"}, "notes_on_the_results": {"notes": ["The free electrons' plasma energy is 4.37 eV (4.2 across c and 4.8 along c). The plasmon is given for light polarised along c, where the crystal conducts best. With the transitions between bands, the lowest plasmon lies at 8.12 eV, where that polarisation's ε₁ rises through zero and ε₂, with the free electrons' part, is 1.9.", "For light polarised along c, the ε₂ of the transitions between bands is already over 1 at 0.3 eV, the lowest energy that is looked at, so no onset is given. A clear window, in which it stays under 1 just above the plasmon, is looked for only where the plasmon lies under 5 eV.", "At 633 nm, depending on the polarisation, it reflects 61% across c and 64% along c, a contrast of 3 points.", "The absorption of a small sphere of it in water has no strong, clear peak between 0.5 and 5 eV, but rises to 72 μm² per μm³ by 5 eV. The sphere's plasmon needs ε₁ near −3.5 and a small ε₂.", "From 1.04 eV to 1.20 eV, ε₁ is negative for one polarisation and positive for another. But to count as hyperbolic it has to be larger in size than ε₂ in both, and no such range is 0.05 eV wide. Within that stretch it comes nearest at 1.12 eV, where ε is 1.2 + 36i across c and −34 + 50i along c."]}, "run_times": {"this_property": ["r²SCAN single point with independent-particle optics (6 atoms, 1,300 k-points, 63 empty bands, spin-polarised): 19 min on 4 vCPUs (AMD EPYC)."]}}